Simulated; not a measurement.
{"formula": "SrCaAg2P2", "space_group": "P-3m1", "property": "lattice thermal conductivity", "of": {"temperature_K": 300}, "method": {"name": "the phonons' Boltzmann equation with three-phonon, four-phonon and isotope scattering, and wave-like tunnelling between branches, on forces from r²SCAN", "program": "The DFT code, phono3py 4.13 and FourPhonon 1.3, with our own scripts for the force constants", "known_error": "In our test of r²SCAN near 300 K on 44 crystals that are bonded in three dimensions, it lay typically 13% above single crystals' measured values and 50% above polycrystals', and one in ten was off by a factor of 2."}, "notes": ["Sr and Ca are ordered here on sites with like surroundings, over which a real sample may mix them at random. The conductivity is the ordered model's. Scattering by disorder is left out, so the disordered alloy's may be several times lower, above all where it mixes unlike masses.", "The conductivity is a mean over directions, for the perfect lattice as it is at 0 K, whether or not that survives to this temperature.", "The force constants were fitted to the forces in 124 randomly displaced supercells, with Born charges found by perturbation theory with r²SCAN.", "The strongest bonds set the cubic forces' share, which says little of a loosely held atom.", "The carriers' medians are weighted by the heat that each mode carries, and that of the free path needn't be the product of the other two. These medians follow whichever modes still carry the heat, so more scattering can raise them.", "Branches are counted from the lowest at each wavevector.", "The phonons' mesh has 2,025 wavevectors, and a listed mode's share of the heat is that of all its equivalent wavevectors together. The modes nearest Γ also stand for the longer waves that the mesh misses, so their shares, and those of the lowest frequencies, depend on the mesh.", "Tunnelling between branches is in the conductivity, and is left out of the shares of the heat and of the medians.", "Wavevectors q are in the reciprocal axes of the conventional cell."], "structure": {"cell": {"a": 4.366, "c": 8.008}, "sites": [["Sr", "1a", 0, 0, 0], ["Ca", "1b", 0, 0, 0.5], ["Ag", "2d", "1/3", "2/3", 0.2678], ["P", "2d", "1/3", "2/3", 0.7399]], "relaxed_in": "r²SCAN", "starting_structure": "a calculated one from the Open Quantum Materials Database"}, "values": {"conductivity_W_per_m_K": 2.6, "conductivity_by_axis_W_per_m_K": {"a": 3.0, "b": 3.0, "c": 1.9}, "isotopically_pure_conductivity_W_per_m_K": 2.6, "conductivity_in_100_nm_grains_W_per_m_K": 2.1, "conductivity_by_axis_within_one_100_nm_grain_W_per_m_K": {"a": 2.4, "b": 2.4, "c": 1.4}, "frequency_below_which_heat_is_carried_in_100_nm_grains_cm-1": {"50%": 69, "90%": 151}, "percent_of_heat_by_the_lowest_three_branches_in_100_nm_grains": 52, "lattice_thermal_diffusivity_mm2_per_s": 1.5, "isochoric_heat_capacity_MJ_per_m3_K": 1.78, "heat_carriers": {"median_free_path_nm": 14, "median_speed_km_per_s": 2.0, "median_lifetime_ps": 6.9, "percent_of_heat_capacity_that_carries_half_the_heat": 2.0}, "frequency_below_which_heat_is_carried_cm-1": {"50%": 60, "90%": 134}, "percent_of_heat_by_frequency_cm-1": {"0 to 50": 39, "50 to 100": 42, "100 to 150": 11, "150 to 200": 3, "200 to 250": 0, "250 to 300": 4, "over 300": 1}, "percent_of_heat_by_branch": {"1": 14, "2": 17, "3": 29, "4": 7, "5": 9, "6": 5, "7 to 18": 19}, "modes_that_carry_the_most_heat": [{"branch": 3, "at": "q = (1/15, 0, 0)", "equivalent_wavevectors": 6, "frequency_cm-1": 31, "speed_km_per_s": 5.1, "lifetime_ps": 31, "percent_of_heat": 5.9}, {"branch": 3, "at": "q = (0, 0, 1/9)", "equivalent_wavevectors": 2, "frequency_cm-1": 18, "speed_km_per_s": 3.8, "lifetime_ps": 86, "percent_of_heat": 2.5}, {"branch": 3, "at": "q = (1/15, 0, 1/9)", "equivalent_wavevectors": 6, "frequency_cm-1": 36, "speed_km_per_s": 4.8, "lifetime_ps": 16, "percent_of_heat": 2.1}, {"branch": 2, "at": "q = (1/15, 0, 0)", "equivalent_wavevectors": 6, "frequency_cm-1": 17, "speed_km_per_s": 2.7, "lifetime_ps": 39, "percent_of_heat": 2.1}, {"branch": 3, "at": "q = (0, 1/15, 1/9)", "equivalent_wavevectors": 6, "frequency_cm-1": 34, "speed_km_per_s": 4.6, "lifetime_ps": 16, "percent_of_heat": 2.0}, {"branch": 3, "at": "q = (1/15, 1/15, 1/9)", "equivalent_wavevectors": 12, "frequency_cm-1": 54, "speed_km_per_s": 4.3, "lifetime_ps": 8.7, "percent_of_heat": 1.5}, {"branch": 2, "at": "q = (1/15, 0, 1/9)", "equivalent_wavevectors": 6, "frequency_cm-1": 19, "speed_km_per_s": 2.4, "lifetime_ps": 41, "percent_of_heat": 1.4}, {"branch": 1, "at": "q = (1/15, 0, 0)", "equivalent_wavevectors": 6, "frequency_cm-1": 14, "speed_km_per_s": 2.5, "lifetime_ps": 30, "percent_of_heat": 1.3}], "heat_capacity_weighted_anharmonic_linewidth_percent_of_frequency": 2.1, "cubic_forces_at_classical_thermal_displacements_percent_of_harmonic": 21, "four_phonon_percent_of_heat_carrying_phonons_scattering": 14, "tunnelling_percent_of_conductivity": 5}, "ground_state": {"method": "r²SCAN", "program": "dft", "energy_above_hull_meV_per_atom": 11, "magnetic_order": "none"}, "notes_on_the_results": {"notes": ["The conductivity would be 18% higher without four-phonon scattering, and 1% lower in the relaxation-time approximation.", "Our own correction for the longest sound waves, which phono3py's mesh samples poorly, gives 9% of the conductivity.", "The grains' walls are taken to scatter every phonon. The conductivity in grains includes 0.13 W/(m K) of tunnelling, which was calculated again with the walls' scattering added to the modes' widths. The values by axis within one grain include tunnelling.", "Tunnelling isn't calculated again for the mean values without four-phonon scattering and with one isotope of each element, but is held at 0.13 W/(m K).", "By the fitted force constants, the lowest optical mode at Γ is 75 cm⁻¹, moving the atoms mostly along c, with 72% of its kinetic energy on P and 27% on Ag; and the lowest mode of the waves that double the cell, at M, is 48 cm⁻¹, with 74% of its kinetic energy on Ag, 15% on Sr and 10% on Ca. A mode can be low because its atoms are heavy, so these shares needn't show which atom is held most loosely.", "A separate calculation of its harmonic spectrum, by frozen waves, found no imaginary mode at its own wavevectors.", "The remaining notes are on the crystal's structure and ground state.", "At its size, the gap in r²SCAN is typically 20 to 40% too narrow, by our tests, and can be under half the real one."]}, "run_times": {"this_property": ["Drawing of randomly displaced supercells: 1 s on 4 vCPUs (AMD EPYC).", "r²SCAN single point, 122 runs: from 12 s (18 atoms, 16 k-points) to 34 s (30 atoms, 12 k-points) on 4 vCPUs (AMD EPYC), summing to 43 min.", "r²SCAN single point, 6 runs: from 6 s (18 atoms, 54 k-points) to 19 s (30 atoms, 3×3×3 k-mesh) on 16 vCPUs (AMD EPYC), summing to 80 s.", "r²SCAN DFPT permittivity and Born charges with their ground state (6 atoms, 375 k-points, further k-points of its own for the field's response): 38 s on 16 vCPUs (AMD EPYC).", "phono3py and FourPhonon, phonon Boltzmann transport with three-phonon scattering and randomly sampled four-phonon processes, after a fit of force constants to given forces (6 atoms, 2,025 three-phonon q-points): 3.2 min on 16 vCPUs (AMD EPYC).", "Together these used 4.3 vCPU-hours."]}}